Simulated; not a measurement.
{"formula": "Cu(ClO4)2·8H2O", "space_group": "P2_1/c", "property": "magnetic ground state among collinear orders", "method": {"name": "r²SCAN+rVV10", "program": "dft", "known_error": "On insulators without a U in our tests, it told rightly whether a magnet has a net moment or is an antiferromagnet in 124 of 135, missed measured ordered moments by 0.4 μB on average, and gave an order to 9 of 22 that really have none. Its competing phases and elements may have used any of our builds. Put on one zero, their energies agreed within 0.13 meV per atom in nine of ten, but about one magnetic run in fifty ended in another state."}, "notes": ["The moments are spins alone, and a site's is that within a sphere whose radius is about 0.4 of its atom's shortest bond.", "A real form can lie above another if it is made at high pressure or temperature. DFT can also misrank two forms, as r²SCAN puts rutile above anatase, and hcp Co above bcc.", "Without a U, the gap in r²SCAN+rVV10 of a compound with moments on an open d shell can be several times too narrow."], "caution": "Some of these results are doubtful; see the notes after them.", "structure": {"cell": {"a": 6.28, "b": 12.397, "c": 9.1, "beta": 111.68}, "sites": [["Cu", "2a", 0, 0, 0], ["H", "4e", -0.0064, 0.1792, 0.8707], ["H", "4e", 0.0887, 0.594, 0.768], ["H", "4e", 0.1213, 0.1439, 0.2766], ["H", "4e", 0.3242, 0.1207, 0.2216], ["H", "4e", 0.407, 0.5828, 0.6298], ["H", "4e", 0.338, 0.5683, 0.4436], ["H", "4e", 0.3419, 0.0848, 0.6219], ["H", "4e", 0.3457, 0.1963, 0.6963], ["Cl", "4e", 0.2339, 0.6408, 0.0792], ["O", "4e", 0.0177, 0.106, 0.8402], ["O", "4e", 0.009, 0.6774, 0.0717], ["O", "4e", 0.1633, 0.1408, 0.1842], ["O", "4e", 0.2044, 0.5481, 0.9752], ["O", "4e", 0.3135, 0.5395, 0.5351], ["O", "4e", 0.4409, 0.1344, 0.6991], ["O", "4e", 0.3663, 0.6066, 0.2402], ["O", "4e", 0.3483, 0.7259, 0.0322]], "relaxed_in": "r²SCAN+rVV10", "starting_structure": "a measured one from the Crystallography Open Database"}, "values": {"magnetic_order": "ferromagnetic", "kind_of_order_is_decided_in_this_method": false, "net_moment_μB_per_formula_unit": 1.0, "magnetisation_T": 0.035, "site_moments_μB": {"Cu": 0.75}, "list_of_orders": [{"order": "spins opposed in all of the Cu–Cu pairs at 6.28 Å and none at 7.69 Å", "energy_meV_per_magnetic_atom": -0.3}, {"order": "spins opposed in all of the Cu–Cu pairs at 6.28 Å and half at 7.69 Å", "energy_meV_per_magnetic_atom": -0.3}, {"order": "spins opposed in all of the Cu–Cu pairs at 6.28 Å and all at 7.69 Å", "energy_meV_per_magnetic_atom": -0.3}, {"order": "parallel spins", "energy_meV_per_magnetic_atom": 0}]}, "ground_state": {"method": "r²SCAN+rVV10", "program": "dft", "energy_above_hull_meV_per_atom": 46}, "notes_on_the_results": {"notes": ["By their coarse meshes of k-points, the list's energies can be several meV off.", "The lowest orders that were compared lie within 1 meV per magnetic atom of each other, so in this method the crystal would order only below about 10 K, if at all, unless other pairs of spins couple more strongly.", "The crystal's relaxation moved far from the starting structure.", "Another structure of this formula, a measured one (COD 2203275) in space group P2_1/c too but with its atoms arranged differently, lies 11 meV per atom below the crystal.", "The magnetic order is undecided, since the lowest states are too close to rank with confidence. One of them has opposed spins and no net moment, and the values are for another.", "No state is clearly lower than this one, of those found from 12 collinear starts. The list's distances and energies, per Cu, are from rougher runs with fewer k-points, on the structure relaxed from parallel spins. With the full k-points, and relaxed only where that promised a gain, the best other state lies 0.3 meV per Cu lower. That is so slight that parallel spins are shown by convention. In the rougher runs, an opposed order at −0.3 meV per Cu has a gap in r²SCAN+rVV10 that is 0.07 eV wider than parallel spins'. The list leaves out further states, from 0.0 up."]}}